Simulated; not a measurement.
{"formula": "La3FeO7", "space_group": "Cmcm", "property": "surface energy and band edges", "of": {"face": "(1 0 1)", "termination": "half a plane of O, with O at 0.56 Å and O at 0.82 Å beneath it as cut"}, "method": {"name": "r²SCAN on a slab, with HSE06 for the band edges that are marked so", "program": "dft", "known_error": "Magnets with a gap are untested, and on ten faces of other crystals ionisation energies were on average 0.8 eV too low in r²SCAN and 0.4 eV off in HSE06, and up to 1.7 and 1.1 too low."}, "notes": ["The slab was started in the crystal's magnetic order, and no other was tried at the face.", "The moments are sizes, for each element's outermost atoms, however deep those lie. Each is within a sphere whose radius is about 0.4 of its atom's shortest bond, so a change in that bond at the face changes the value by that alone.", "The cut leaves half of one plane on each side, and a face that ends in a whole plane can have very different values.", "The cut breaks 14.3 La–O (2.40 to 2.73 Å) and 2.0 Fe–O (1.95 Å) bonds per nm², for the two new faces together.", "The slab's atoms weren't shaken in DFT, so any distortion that orders the orbitals at the face may have been missed. In our tests with a U on six faces whose ions have a choice of orbitals, shaking lowered two surface energies, by 12 and 23%.", "The slab is bare and stoichiometric. A learned potential (PET-OMat) chose its cut and starting positions, from which r²SCAN relaxed it, with its middle held. A reconstruction may have been missed.", "The remaining notes are on the crystal's structure and ground state.", "r²SCAN can choose the wrong magnetic order, or give one to a crystal that really has none."], "caution": "Some of these results are doubtful; see the notes after them.", "structure": {"cell": {"a": 11.258, "b": 7.26, "c": 7.488}, "sites": [["La", "4a", 0, 0, 0], ["La", "8g", 0.2128, 0.3357, 0.25], ["Fe", "4b", 0, 0.5, 0], ["O", "4c", 0, 0.4225, 0.25], ["O", "8g", 0.1309, 0.0388, 0.25], ["O", "16h", 0.1176, 0.3266, 0.5427]], "relaxed_in": "r²SCAN", "starting_structure": "a guess, made by putting other elements into another crystal's structure, and relaxing or resizing it with learned potentials", "slab": {"atoms": 132, "thickness_A": 18.7, "surface_cell": {"a": 7.26, "b": 13.52, "gamma": 90.0}}}, "values": {"surface_energy_J_per_m2": 0.83, "ionisation_energy_eV": 5.36, "electron_affinity_eV": 5.16, "ionisation_energy_hse06_eV": 6.03, "electron_affinity_hse06_eV": 5.57, "gap_at_face_eV": 0.19, "tensile_surface_stress_averaged_over_directions_N_per_m": 0.4, "outer_atoms_move_out_from_slab_middle_A": {"O": -0.25}, "moment_within_spheres_of_topmost_atoms_μB": {"Fe": {"least": 2.12, "greatest": 2.76}}, "their_moment_within_spheres_in_the_crystal_μB": {"Fe": 2.38}}, "ground_state": {"method": "r²SCAN", "program": "dft", "energy_above_hull_meV_per_atom": 16, "magnetic_order": "ferromagnetic", "kind_of_order_is_decided_in_this_method": false}, "notes_on_the_results": {"notes": ["In r²SCAN+U (U = 2.5 eV on Fe) the crystal is a metal. Here it's relaxed and cut without the U, which our slabs keep only for closed shells, or for magnets with a clear gap. The slab's d or f electrons may still have settled in other orbitals than the crystal's, which isn't checked directly.", "Another cut of this face, which the learned potential puts about as low or lower, wasn't calculated to the end or failed a check.", "The remaining notes are on the crystal's structure and ground state.", "The magnetic order is undecided, since the lowest states are too close to rank with confidence.", "The gap depends on the order: in r²SCAN and on the same k-points, another state, with opposed spins and no net moment, has a gap that is 0.05 eV wider.", "Without a U, the gap in r²SCAN of a compound with moments on an open d shell can be several times too narrow."]}, "run_times": {"this_property": ["The learned potential PET-OMat, first guess at the structure, which DFT may not use (22 atoms): 11 s on 4 vCPUs (AMD EPYC).", "The learned potential PET-OMat, screening and relaxations of candidate slabs, 3 runs (at most 96 atoms): from 2.7 min (1 face) to 11 min (12 faces) on 16 vCPUs (AMD EPYC), summing to 16 min.", "r²SCAN single point, 34 runs (spin-polarised): from 17 s (22 atoms, 5×5×5 k-mesh) to 21 min (132 atoms, 32 k-points, cell with vacuum) on 16 vCPUs (AMD EPYC), summing to 2.3 h.", "r²SCAN single point, 4 runs (132 atoms, spin-polarised, cell with vacuum): from 10 min (36 k-points) to 18 min (45 k-points) on 32 vCPUs (AMD EPYC), summing to 54 min.", "r²SCAN relaxation in a fixed cell, 12 runs (spin-polarised, cell with vacuum): from 78 s (44 atoms, 30 k-points, 2 steps) to 22 min (132 atoms, 18 k-points, 11 steps) on 16 vCPUs (AMD EPYC), summing to 68 min.", "HSE06 single point with band energies, 3 runs (22 atoms, 3×3×3 k-mesh, spin-polarised): from 43 s to 60 s (both of those: bands at 4 k-points) on 16 vCPUs (AMD EPYC), summing to 2.5 min.", "PBEsol+U single point, 6 runs (22 atoms, 8 k-points, spin-polarised): 11 to 17 s each on 4 vCPUs (AMD EPYC), summing to 88 s.", "PBEsol+U search for the lowest filling of the orbitals (22 atoms, 8 k-points, spin-polarised, light settings): 70 s on 4 vCPUs (AMD EPYC).", "r²SCAN single point with band energies (22 atoms, 3×3×3 k-mesh, bands at 1 k-point, spin-polarised): 17 s on 4 vCPUs (AMD EPYC).", "r²SCAN single point with band energies, 4 runs (spin-polarised): from 11 s (22 atoms, 64 k-points, bands at 1 k-point) to 7.8 min (132 atoms, 12 k-points, bands at 17 k-points, cell with vacuum) on 16 vCPUs (AMD EPYC), summing to 15 min.", "HSE06 single point, 5 runs (spin-polarised, cell with vacuum): from 3.1 min (44 atoms, 9 k-points) to 22 min (88 atoms, 6 k-points) on 16 vCPUs (AMD EPYC), summing to 74 min.", "Together these used 113 vCPU-hours.", "These runs were for 8 cuts of its faces together."]}}